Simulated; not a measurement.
{"formula": "MgSe", "space_group": "R-3m", "property": "spin–orbit splittings at the band edges", "method": {"name": "r²SCAN with spin–orbit coupling", "program": "dft", "known_error": "In our tests on 11 semiconductors with no atom heavier than tellurium, r²SCAN's split-off energies were typically 5% under the measured ones (in Carrier and Wei, arXiv:cond-mat/0403409), while its gaps are usually too narrow, and its spin splittings have had only one test against measurement (Sakano et al., arXiv:1205.3005)."}, "notes": ["The bands, and so the gap, were made self-consistent with spin–orbit coupling, with no atom moved.", "The crystal has an inversion, which with time reversal keeps every level twofold, so no band's spins are split.", "Coordinates of k are in the reciprocal axes of the conventional cell.", "The remaining notes are on the crystal's structure and ground state.", "The gap in r²SCAN+rVV10 is typically 20 to 30% too narrow, by our tests."], "values": {"r²SCAN_gap_without_the_coupling_eV": 2.99, "r²SCAN_gap_with_the_coupling_eV": 2.98, "valence_top_at": "near k = (0.08, 0.11, 0.01)", "conduction_bottom_at": "Γ", "valence_spin_splitting_meV": 0, "valence_spin_splitting_coefficient_α_eV_Å": 0, "conduction_spin_splitting_meV": 0, "conduction_spin_splitting_coefficient_α_eV_Å": 0}, "measured": ["Measured on MgSe (zincblende, F-43m): band gap 4.0 eV."], "structure": {"cell": {"a": 4.323, "c": 21.579}, "sites": [["Mg", "6c", 0, 0, 0.2168], ["Se", "6c", 0, 0, 0.0923]], "relaxed_in": "r²SCAN+rVV10", "starting_structure": "a calculated one from the Alexandria database"}, "ground_state": {"method": "r²SCAN+rVV10", "program": "dft", "energy_above_hull_meV_per_atom": 146, "magnetic_order": "none"}, "notes_on_the_results": {"notes": ["Without the coupling, neither edge is a threefold level that lies clear of the other bands, so no split-off energy is given.", "The remaining notes are on the crystal's structure and ground state.", "The crystal's relaxation began in space group P-3m1 with 12 atoms in the primitive cell, and ended within 0.03 Å of the higher symmetry of space group R-3m.", "The crystal lies 146 meV per atom above another structure of this formula, a measured one (COD 9008673) in space group Fm-3m."]}, "run_times": {"this_property": ["r²SCAN single point, 2 runs (4 atoms): 3 s (108 k-points) and 3 s (392 k-points) on 4 vCPUs (AMD EPYC).", "r²SCAN single point with band energies, 2 runs (4 atoms, 108 k-points): 3 s (bands at 11 k-points) and 4 s (bands at 69 k-points) on 4 vCPUs (AMD EPYC).", "r²SCAN+SOC single point with band energies (4 atoms, 108 k-points, with a search for the band edges over many further k-points): 6 s on 16 vCPUs (Intel Xeon).", "Together these used 2.5 vCPU-minutes."]}}